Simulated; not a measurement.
{"formula": "Sc4NS3", "space_group": "Cmmm", "property": "orbital make-up of the electronic states", "method": {"name": "r²SCAN, with Löwdin's projections of the states", "program": "our DFT code", "known_error": "In our tests on 61 crystals, our DFT code and VASP agreed within 0.05 eV on a centre and 1 point on a share nine times in ten, but another choice of orbitals often changes a share by 10 to 60% of itself, and typically moves a centre by 0.1 eV, or by 0.3 for an early metal's d and 0.7 for a metal's p."}, "notes": ["Our DFT code projects the states on free atoms' orbitals, made orthogonal by Löwdin's method, and our own script averages over energy, so counts and shares are approximate.", "A shell's centre is the mean energy of the middle 80% of its filled states, over all its element's atoms, and its marks are the means around their 10% and 90% points. Its count includes its share of the bonds, so a formally empty shell has one too.", "What a shell has below the lowest energy that is counted, as in the 2s bands of N, O and F, is left out, so its count can be short.", "Energies are from the Fermi level, and states are counted down to −12 eV. A shell may have gaps between its marks, so its centre is a mean and needn't be a level. Weight in a distant band can pull a mark far out, and the centre too.", "Densities of states are of both spins, and are converged to about 5%, except beside narrow peaks and in dips. Those at the Fermi level are averaged over about 0.1 eV, so beside a steep edge they take in its tail.", "The rest of the states lies in shells that aren't named, such as most elements' outer s, or in no orbital, as between the atoms. Most metals' empty p shells aren't projected on, so their neighbours' counts and shares take in part of that weight.", "The d shell of Sc is wide enough to take in part of the neighbours' states, so its weight in the filled states and at the Fermi level can be too high."], "structure": {"cell": {"a": 7.242, "b": 10.123, "c": 3.519}, "sites": [["Sc", "4g", 0.288, 0, 0], ["Sc", "4j", 0, 0.2765, 0.5], ["N", "2c", 0.5, 0, 0.5], ["S", "2d", 0, 0, 0.5], ["S", "4e", 0.25, 0.25, 0]], "relaxed_in": "r²SCAN", "starting_structure": "a calculated one from the Alexandria database"}, "values": {"filled_shells": {"Sc 3d": {"electrons_per_atom": 1.7, "centre_eV": -3.41, "lower_mark_eV": -6.4, "upper_mark_eV": -0.3}, "N 2p": {"electrons_per_atom": 4.3, "centre_eV": -4.41, "lower_mark_eV": -5.4, "upper_mark_eV": -3.8}, "S 3p": {"electrons_per_atom": 4.8, "centre_eV": -5.34, "lower_mark_eV": -6.9, "upper_mark_eV": -3.6}}, "states_at_the_fermi_level_per_eV_per_atom": 0.37, "mean_states_per_eV_per_atom_in_ranges_from_the_fermi_level": {"−1.5 to 0 eV": 0.24, "−0.3 to 0 eV": 0.3, "0 to 0.3 eV": 0.4, "0 to 1.5 eV": 0.65}, "shares_at_the_fermi_level_percent": {"Sc 3d": 87, "S 3p": 6, "N 2p": 1, "the rest": 5}, "states_at_the_fermi_level_per_eV_per_atom_of_its_element": {"Sc 3d": 0.65, "N 2p": 0.042, "S 3p": 0.062}}, "ground_state": {"method": "r²SCAN", "program": "our DFT code", "energy_above_hull_meV_per_atom": 71, "magnetic_order": "none"}, "notes_on_the_results": {"notes": ["Within 1.5 eV of the Fermi level the density of states, per eV and atom and averaged over about 0.1 eV, is highest (0.91) at +1.05 eV. Within 1.5 eV of the Fermi level it is lowest (0.092) at the lower end of that range."]}, "run_times": {"this_property": ["Our DFT code, r²SCAN single point with density of states (8 atoms, 360 k-points, 2,299-point k-mesh for the density of states): 14 s on 16 vCPUs (AMD EPYC)."]}}